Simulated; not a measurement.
{"formula": "Cs2NaFeCl6", "space_group": "Fm-3m", "property": "the optical frequencies, with the atoms that move in each", "method": {"name": "lattice dynamics at Γ, starting from the crystal as relaxed in AM05", "program": "VASP 6.6.1", "run_in": "AM05", "as_run": ["VASP calculated the vibrations at Γ from displacements in AM05, for the relaxed crystal, in its magnetic order and averaged over that order's domains."], "in_general": "The harmonic frequencies at the zone centre of the primitive cell are calculated in the ground state's own method and magnetic order, for a metal or an insulator. They leave out the longitudinal shift, anharmonicity and the rest of the zone, so they can't show that a crystal is stable. Against 15 or more crystals' measurements, r²SCAN's and HSE06's highest frequency was typically 2 or 3% off, more if soft. Our DFT code gives the force constants, or VASP the forces on displaced atoms, from which our own scripts take them. The scripts impose the crystal's symmetry and the acoustic sum rule, and find the modes."}, "notes": ["VASP calculated the vibrations at Γ from displacements in AM05, for the relaxed crystal, in its magnetic order and averaged over that order's domains."], "structure": {"cell": {"a": 10.431}, "sites": [["Cs", "8c", 0.25, 0.25, 0.25], ["Na", "4a", 0, 0, 0], ["Fe", "4b", 0.5, 0.5, 0.5], ["Cl", "24e", 0.2708, 0, 0]], "relaxed_in": "AM05", "starting_structure": "a measured one from the Crystallography Open Database"}, "values": {"lowest_optical_vibration_at_Γ_in_cm⁻¹": 43, "highest_vibration_at_Γ_without_the_longitudinal_shift_in_cm⁻¹": 274}, "notes_on_the_results": {"notes": ["Optical vibrations at Γ in cm⁻¹, each with the element that has the largest share of its kinetic energy: 43 (×3, 100% Cl), 44 (×3, 100% Cs), 55 (×3, 52% Cs), 96 (×3, 100% Cl), 112 (×3, 63% Na), 149 (×3, 100% Cl), 151 (×2, 100% Cl), 174 (×3, 39% Cl), 227 (×3, 62% Cl), 274 (100% Cl). In a polar crystal these are the transverse frequencies.", "Each element's frequency in cm⁻¹, if one of its atoms moved in every primitive cell, all in step, with the other atoms held, as a root mean square over sites and directions: Cs 42, Na 131, Fe 175 and Cl 142. The root mean square of all the frequencies at Γ, with the three acoustic ones as zero, is 131 cm⁻¹."]}, "run_times": {"this_calculation": ["VASP, AM05 forces in one displaced cell for Γ phonons, 32 runs (20 atoms, spin-polarised): from 4.8 min (64 k-points) to 50 min (256 k-points) on 16 vCPUs, summing to 8.6 h."]}}